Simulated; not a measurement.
{"material": "Two layers of GaSe-type Ga₂SSe (S–Ga–Ga–Se from the bottom), antiparallel", "series": ["One layer on GaSe-type Ga₂SSe (S–Ga–Ga–Se from the bottom), antiparallel, on a common lattice: the upper layer changes", "GaSe-type Ga₂SSe (S–Ga–Ga–Se from the bottom) on one layer, antiparallel, on a common lattice: the lower layer changes"], "method": "Plane-wave PAW DFT in VASP, with static nuclei and a dipole correction, for a free-standing stack. It's relaxed in r²SCAN+rVV10 at 480 eV and 12×12 k-points, and again in each of rev-vdW-DF2, optB86b-vdW and LDA, on that method's own lattice. The lattice is the lone layer's. HSE06-D3(BJ) gives single points on the r²SCAN+rVV10 structures, at 350 eV and 9×9 k-points. Levels are generalised Kohn–Sham ones, on the mesh and the lines of symmetry, or for HSE06 on its mesh and at the main method's edges and valleys. Spin–orbit coupling is left out unless it's named, and starts with spin were tried in r²SCAN+rVV10. Each layer's type of structure is assumed, and it may never have been made in that form. The whole upper layer is shifted along the cell's long diagonal, and at each shift only its mean place in the plane is held. Each stacking keeps its symmetry, which in the hollows is threefold. Barriers and stresses are read from a Fourier series through those energies and slopes. Real bilayers switch by moving their walls, so the barrier gives no coercive field. The FFT grids are set by hand, so that compared runs share them, and VASP warns wherever one is under its accurate size.", "definitions": "In the eclipsed stacking the facing anions lie over each other, and the hollow ones are a third and two thirds of the cell's long diagonal from it. A stacking's letters are its planes' sites from the bottom, with capitals for the anions and a space between layers. Two layers are parallel if the sites run the same way from the first plane of each to its second. The binding energy is against the layers alone on the same lattice, per area of one interface, and a spacing is between the facing planes of atoms. The potential's step is the electrostatic potential in the vacuum above less that below, and so is positive where the dipole points up. An electron's vacuum level is that much higher below than above. The polarisation is the dipole per area, which is ε₀ times the step. The moved electrons are those that cross the middle of a gap as the layers are put together.", "known_errors": ["Against measurements, r²SCAN+rVV10's mean absolute error, as a share of their mean, is 16% for the steps of BN's and four dichalcogenides' parallel stacks of 2 to 6 layers (chiefly Wang et al., arXiv:2108.07659, and Cao et al., arXiv:2407.20303; 14 values, mostly too low; 18% in changes between like cases, with 13 of 16 the right way; mark met); 2.8% for a BN bilayer's steps up to 1.7 GPa (arXiv:2609.30491; 5 values, mostly too high; 13% in changes between like cases, with 10 of 10 the right way; mark met); 6% for the splittings at K between the layers of WSe₂ (2 values; 36% in changes between like cases, with 1 of 1 the right way; mark met); 7% for bilayers' shear modes (10 values, mostly too low; 29% in changes between like cases, with 4 of 4 the right way; mark met); 6% for their breathing modes (7 values, mostly too low; 48% in changes between like cases, with 5 of 5 the right way; mark met); 51% for a shear wall's width in WS₂ (Weston et al., arXiv:1911.12664, who don't define it; 1 value, too high; mark missed); 0.3% for hexagonal layers' lattice constants, against their bulk crystals' (11 values, mostly too high; 2.2% in changes between like cases, with 53 of 53 the right way; mark met); 1.6% for the distances between layers' middles, against their bulk crystals' (13 values, mostly too high; 3.4% in changes between like cases, with 67 of 67 the right way; mark met). The marks are our own, and were set beforehand.", "Barriers and binding energies weren't checked against measurements. In an early sample of these bilayers, the bridge's energy differs from the RPA's by 6% (40 cases, and 30% at worst) in r²SCAN+rVV10, and by 77% (40 cases, mostly above, and 124% at worst) in HSE06-D3(BJ). Neither the RPA nor HSE06-D3(BJ) has its own spacings, on which that energy depends steeply.", "The LDA has no long-range dispersion. Its binding energies in an early sample of bilayers differ from r²SCAN+rVV10's by 34% (144 cases, mostly below, and 50% at worst).", "In an early sample, Quantum ESPRESSO differs from VASP by 7% (47 cases, mostly below, and at worst −9.9 against +1.9 mV) in the step, and 11% (56 cases, mostly below, and 18% at worst) in the bridge's energy. Each such percentage is the sum of the differences' sizes over the sum of the values'. A later case can differ by more than the sample's worst.", "A Janus layer's own step differs between the codes through Quantum ESPRESSO's potentials, which were made for PBE. In one MoSSe layer its step is 11% under VASP's with PseudoDojo's and 5% over with SG15's, while harder potentials move VASP's by under 2%.", "Band edges and gaps weren't checked against measurements. These methods' gaps, HSE06's included, are usually under a free layer's quasiparticle gap."], "layers_from_the_bottom": [{"layer": "GaSe-type Ga₂SSe (S–Ga–Ga–Se from the bottom)", "structure": "of GaSe's type", "r²SCAN+rVV10": {"own_lattice_constant_A": 3.664, "strain_percent": 0.0, "size_of_its_own_step_V": 0.216}}], "symmetry": "The two hollow stackings aren't related by symmetry, so they can differ in energy, and their dipoles needn't be opposite.", "lattice_constant_A": {"r²SCAN+rVV10": 3.664, "rev-vdW-DF2": 3.693, "optB86b-vdW": 3.684, "LDA": 3.62}, "binding_energy_in_the_lower_hollow_meV_per_A2": {"r²SCAN+rVV10": 15.06, "LDA": 8.6}, "stackings": {"first hollow": {"sites": "AbbA BaaB", "spacing_A": {"r²SCAN+rVV10": 3.274, "rev-vdW-DF2": 3.21, "optB86b-vdW": 3.206, "LDA": 3.101}, "potential's_step_mV": {"r²SCAN+rVV10": 421.6, "rev-vdW-DF2": 492.1, "optB86b-vdW": 493.4, "LDA": 411.3, "HSE06-D3(BJ)": 417.4}, "upward_force_left_on_the_upper_layer_eV_per_A_per_cell": {"HSE06-D3(BJ)": -0.073}, "electrons_moved_up_1e12_per_cm2": {"r²SCAN+rVV10": [0.29]}, "shear_mode_of_rigid_layers_per_cm": {"r²SCAN+rVV10": 13.8, "rev-vdW-DF2": 13.5, "optB86b-vdW": 13.7, "LDA": 14.2}, "breathing_mode_of_rigid_layers_per_cm": {"r²SCAN+rVV10": 27.4, "rev-vdW-DF2": 27.7, "optB86b-vdW": 28.0, "LDA": 27.9}, "gap_eV": {"r²SCAN+rVV10": 2.125, "rev-vdW-DF2": 1.597, "rev-vdW-DF2 with spin–orbit coupling": 1.577, "optB86b-vdW": 1.681, "LDA": 1.7, "HSE06": 2.599}, "valence_and_conduction_edges_against_the_vacuum_above_eV": {"r²SCAN+rVV10": [-5.745, -3.621], "rev-vdW-DF2": [-5.652, -4.055], "rev-vdW-DF2 with spin–orbit coupling": [-5.628, -4.051], "optB86b-vdW": [-5.622, -3.941], "LDA": [-5.639, -3.939], "HSE06": [-6.029, -3.43]}, "their_places": {"r²SCAN+rVV10": ["0.17 of the way from Γ to K, with 65% and 35% on the layers from the bottom", "M, with 16% and 84% on the layers from the bottom"], "rev-vdW-DF2 with spin–orbit coupling": ["0.17 of the way from Γ to K, with 67% and 33% on the layers from the bottom", "Γ, with 25% and 75% on the layers from the bottom"], "HSE06": ["0.17 of the way from Γ to K, with 64% and 36% on the layers from the bottom", "M, with 16% and 84% on the layers from the bottom"]}}, "second hollow": {"sites": "AbbA CbbC", "energy_over_the_first_hollow_meV_per_cell": {"r²SCAN+rVV10": 2.68, "rev-vdW-DF2": -1.8, "optB86b-vdW": -1.51, "LDA": 1.92, "HSE06-D3(BJ)": -1.47}, "spacing_A": {"r²SCAN+rVV10": 3.251, "rev-vdW-DF2": 3.144, "optB86b-vdW": 3.153, "LDA": 3.038}, "potential's_step_mV": {"r²SCAN+rVV10": 426.0, "rev-vdW-DF2": 491.6, "optB86b-vdW": 494.0, "LDA": 408.6, "HSE06-D3(BJ)": 425.3}, "upward_force_left_on_the_upper_layer_eV_per_A_per_cell": {"HSE06-D3(BJ)": -0.075}, "electrons_moved_up_1e12_per_cm2": {"r²SCAN+rVV10": [0.31]}, "shear_mode_of_rigid_layers_per_cm": {"r²SCAN+rVV10": 13.9, "rev-vdW-DF2": 14.9, "optB86b-vdW": 14.9, "LDA": 15.4}, "breathing_mode_of_rigid_layers_per_cm": {"r²SCAN+rVV10": 25.3, "rev-vdW-DF2": 26.1, "optB86b-vdW": 26.1, "LDA": 25.2}, "gap_eV": {"r²SCAN+rVV10": 2.135, "rev-vdW-DF2": 1.562, "rev-vdW-DF2 with spin–orbit coupling": 1.543, "optB86b-vdW": 1.65, "LDA": 1.697, "HSE06": 2.606}, "valence_and_conduction_edges_against_the_vacuum_above_eV": {"r²SCAN+rVV10": [-5.728, -3.593], "rev-vdW-DF2": [-5.623, -4.062], "rev-vdW-DF2 with spin–orbit coupling": [-5.6, -4.057], "optB86b-vdW": [-5.597, -3.946], "LDA": [-5.604, -3.907], "HSE06": [-6.009, -3.403]}, "their_places": {"r²SCAN+rVV10": ["0.17 of the way from Γ to K, with 65% and 35% on the layers from the bottom", "M, with 10% and 90% on the layers from the bottom"], "rev-vdW-DF2 with spin–orbit coupling": ["0.17 of the way from Γ to K, with 66% and 34% on the layers from the bottom", "Γ, with 24% and 76% on the layers from the bottom"], "HSE06": ["0.17 of the way from Γ to K, with 65% and 35% on the layers from the bottom", "M, with 9% and 91% on the layers from the bottom"]}}, "bridge": {"sites": "midway between the hollows", "energy_over_the_first_hollow_meV_per_cell": {"r²SCAN+rVV10": 14.28, "LDA": 13.94, "HSE06-D3(BJ)": 17.67}, "spacing_A": {"r²SCAN+rVV10": 3.365, "LDA": 3.203}, "potential's_step_mV": {"r²SCAN+rVV10": 430.8, "LDA": 420.6, "HSE06-D3(BJ)": 428.2}, "upward_force_left_on_the_upper_layer_eV_per_A_per_cell": {"HSE06-D3(BJ)": -0.071}}, "eclipsed": {"sites": "AbbA AccA", "energy_over_the_first_hollow_meV_per_cell": {"r²SCAN+rVV10": 64.54, "optB86b-vdW": 65.14, "LDA": 53.16, "HSE06-D3(BJ)": 94.91}, "spacing_A": {"r²SCAN+rVV10": 3.892, "rev-vdW-DF2": 3.801, "optB86b-vdW": 3.789, "LDA": 3.765}, "potential's_step_mV": {"r²SCAN+rVV10": 450.1, "rev-vdW-DF2": 530.3, "optB86b-vdW": 531.8, "LDA": 448.1, "HSE06-D3(BJ)": 447.2}, "upward_force_left_on_the_upper_layer_eV_per_A_per_cell": {"HSE06-D3(BJ)": -0.07}}}, "sliding_between_the_hollows": {"change_in_the_step_from_the_first_to_the_second_mV": {"r²SCAN+rVV10": 4.4, "rev-vdW-DF2": -0.5, "optB86b-vdW": 0.6, "LDA": -2.6, "HSE06-D3(BJ)": 7.9}, "half_the_change_in_polarisation_pC_per_m": {"r²SCAN+rVV10": 0.019, "rev-vdW-DF2": 0.002, "optB86b-vdW": 0.003, "LDA": 0.012, "HSE06-D3(BJ)": 0.035}, "methods_agree_on_that_change's_sign": "no", "methods_agree_on_the_lower_hollow": "no", "barrier_from_the_lower_hollow_meV_per_cell": {"r²SCAN+rVV10": 14.43, "LDA": 14.05}, "barrier_from_the_lower_hollow_meV_per_A2": {"r²SCAN+rVV10": 1.241, "LDA": 1.238}, "barrier_from_the_higher_hollow_meV_per_cell": {"r²SCAN+rVV10": 11.75, "LDA": 12.13}, "largest_shear_stress_out_of_the_lower_hollow_MPa": {"optB86b-vdW": 295.0, "LDA": 279.0}}, "r²SCAN+rVV10_along_the_long_diagonal": {"shift_from_the_eclipsed_stacking_A": [0.0, 1.058, 2.115, 2.644, 3.173, 3.702, 4.231, 5.289], "energy_meV_per_cell": [64.54, 39.96, 0.0, 7.49, 14.28, 9.83, 2.68, 41.08], "spacing_A": [3.892, 3.616, 3.274, 3.33, 3.365, 3.318, 3.251, 3.619], "potential's_step_mV": [450.1, 441.4, 421.6, 426.1, 430.8, 429.7, 426.0, 442.0]}, "r²SCAN+rVV10_structure_in_the_first_hollow": {"cell_A": [[3.1732, -1.8321, 0.0], [3.1732, 1.8321, 0.0], [0.0, 0.0, 27.0]], "fractional_positions": {"S": "0.0000 0.0000 0.2664; 0.3333 0.3333 0.5606", "Ga": "0.3333 0.3333 0.3047; 0.3333 0.3333 0.3949; 0.0000 0.0000 0.5990; 0.0000 0.0000 0.6891", "Se": "0.0000 0.0000 0.4394; 0.3333 0.3333 0.7336"}}, "run_times": ["r²SCAN+rVV10 relaxation in VASP, 3 runs (4 atoms): 152 to 804 s each on 8 vCPUs (AMD EPYC, Intel Xeon).", "r²SCAN+rVV10 relaxation in VASP, 3 runs (8 atoms): 895 to 1,661 s each on 16 vCPUs (AMD EPYC, Intel Xeon).", "r²SCAN+rVV10 relaxation in VASP, 6 runs (8 atoms): 686 to 1,133 s each on 32 vCPUs (AMD EPYC).", "r²SCAN+rVV10 single point and bands in VASP, 2 runs (8 atoms): 255 to 324 s each on 32 vCPUs (AMD EPYC, Intel Xeon).", "r²SCAN+rVV10 single points in VASP, 2 runs (8 atoms): 933 to 1,245 s each on 16 vCPUs (AMD EPYC).", "rev-vdW-DF2 relaxation in VASP, 5 runs (4 to 8 atoms): 105 to 598 s each on 8 vCPUs (AMD EPYC, Intel Xeon).", "rev-vdW-DF2 relaxation in VASP, 5 runs (8 atoms): 355 to 532 s each on 16 vCPUs (AMD EPYC, Intel Xeon).", "rev-vdW-DF2 single point and bands in VASP, 2 runs (8 atoms): 243 to 305 s each on 16 vCPUs (AMD EPYC, Intel Xeon).", "rev-vdW-DF2 single point and bands with spin–orbit coupling in VASP, 2 runs (8 atoms): 885 to 1,112 s each on 32 vCPUs (AMD EPYC, Intel Xeon).", "rev-vdW-DF2 single points in VASP, 2 runs (8 atoms): 611 to 705 s each on 8 vCPUs (AMD EPYC).", "optB86b-vdW relaxation in VASP, 5 runs (4 to 8 atoms): 99 to 629 s each on 8 vCPUs (AMD EPYC, Intel Xeon).", "optB86b-vdW relaxation in VASP, 5 runs (8 atoms): 321 to 969 s each on 16 vCPUs (AMD EPYC, Intel Xeon).", "optB86b-vdW single point and bands in VASP, 2 runs (8 atoms): 195 to 266 s each on 16 vCPUs (Intel Xeon).", "optB86b-vdW single points in VASP, 2 runs (8 atoms): 664 to 986 s each on 8 vCPUs (AMD EPYC).", "LDA relaxation in VASP, 5 runs (4 to 8 atoms): 103 to 295 s each on 8 vCPUs (AMD EPYC).", "LDA relaxation in VASP, 5 runs (8 atoms): 195 to 475 s each on 16 vCPUs (AMD EPYC, Intel Xeon).", "LDA single point and bands in VASP, 2 runs (8 atoms): 290 to 380 s each on 16 vCPUs (AMD EPYC).", "LDA single points in VASP, 2 runs (8 atoms): 536 to 767 s each on 8 vCPUs (AMD EPYC).", "HSE06-D3(BJ) single point in VASP, 4 runs (8 atoms): 2,025 to 5,548 s each on 32 vCPUs (AMD EPYC).", "r²SCAN+rVV10 single points with spin in VASP, 2 runs (8 atoms): 863 to 984 s each on 16 vCPUs (AMD EPYC).", "r²SCAN+rVV10 single points of the layers, together and alone, in VASP, 2 runs (8 atoms): 307 to 505 s each on 16 vCPUs (AMD EPYC)."]}